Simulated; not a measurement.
{"formula": "LaY3Bi4", "space_group": "Cmmm", "property": "relaxed structure and formation energy", "method": {"name": "r²SCAN+rVV10", "program": "our DFT code"}, "notes": ["A learned potential took the relaxation's first steps, and DFT finished it. No distortion of lower symmetry was looked for, except any that an order of spins or orbitals brings, so the crystal may be unstable against one.", "The values with spin–orbit coupling rest on a further run, with no atom moved. All the others leave it out. In our tests on six compounds, our DFT code and VASP differed by 0.01 eV per atom on average in the coupling's effect on the formation energy.", "The hull is built from a list of measured and predicted phases of these elements, in the same method. Most of those were relaxed by a learned potential and then loosely by DFT, which in a few left the potential's cell as it was.", "In our tests the cohesive energies of 22 transition metals missed by 0.4 eV per atom on average, and a compound carries its elements' errors in proportion.", "Without spin–orbit coupling, which lowers free atoms of Tl, Pb, Bi and Po, the cohesive energy is too high.", "The states at the Fermi level are averaged over about 0.1 eV.", "A label such as Y1 counts that element's sites, in the structure's order.", "The formation energy is relative to double hcp La, hcp Y (ferromagnetic in r²SCAN+rVV10, unlike the real metal; the moments lower that metal by about 40 meV per Y atom) and rhombohedral Bi.", "Our list of phases has no other structure of this formula, so none was compared."], "structure": {"cell": {"a": 9.017, "b": 12.757, "c": 4.514}, "sites": [["La", "2a", 0, 0, 0], ["Y", "2b", 0.5, 0, 0], ["Y", "4f", 0.25, 0.25, 0.5], ["Bi", "4h", 0.2586, 0, 0.5], ["Bi", "4i", 0, 0.2544, 0]], "relaxed_in": "r²SCAN+rVV10", "before_relaxation": {"source": "a calculated one from the Alexandria database", "space_group": "Cmmm", "cell": {"a": 9.074, "b": 12.838, "c": 4.547}, "sites": [["La", "2a", 0, 0, 0], ["Y", "2b", 0.5, 0, 0], ["Y", "4f", 0.25, 0.25, 0.5], ["Bi", "4h", 0.2582, 0, 0.5], ["Bi", "4i", 0, 0.2541, 0]]}}, "values": {"formation_energy_eV_per_atom": -1.171, "energy_above_hull_meV_per_atom": 11, "cohesive_energy_eV_per_atom": 4.6, "band_gap_eV": 0.0, "states_at_fermi_level_per_eV_per_atom": 0.11, "unenhanced_sommerfeld_coefficient_mJ_per_K2_per_mol_of_atoms": 0.26, "density_g_per_cm3": 7.94, "volume_Å3_per_atom": 32.45, "magnetic_order": "none", "formation_energy_with_spin_orbit_eV_per_atom": -1.155, "band_gap_with_spin_orbit_eV": 0.0, "states_at_fermi_level_with_spin_orbit_per_eV_per_atom": 0.15, "dimensions_of_bonding": 3, "is_polar": false, "nearest_neighbours_Å": {"Y–Bi": 3.13, "La–Bi": 3.24}, "neighbours": {"La": "6 Bi (2 at 3.24 and 4 at 3.25 Å) [octahedron]", "Y1": "6 Bi (2 at 3.13 and 4 at 3.14 Å) [octahedron]", "Y2": "6 Bi at 3.19 Å [octahedron]", "Bi1": "4 Y (2 at 3.14 and 2 at 3.19 Å) and 2 La at 3.25 Å", "Bi2": "5 Y (1 at 3.13 and 4 at 3.19 Å) and 1 La at 3.24 Å"}, "lowest_mixture_of_other_formulas": [{"formula": "YBi", "space_group": "Fm-3m", "share_of_atoms": 0.75, "formation_energy_eV_per_atom": -1.141, "structure_is_from": "the Materials Project"}, {"formula": "LaBi", "space_group": "Fm-3m", "share_of_atoms": 0.25, "formation_energy_eV_per_atom": -1.305, "structure_is_from": "the Materials Project"}], "energy_above_that_mixture_meV_per_atom": 11}, "notes_on_the_results": {"notes": ["The relaxed crystal is itself among the listed phases, one from Alexandria.", "No lower state came from starting with parallel spins.", "It has no gap, as the valence and conduction bands overlap, by at least 0.69 eV.", "With spin–orbit coupling it has no gap, as the valence and conduction bands overlap by at least 1.24 eV. Without it there is none, as they overlap by at least 0.69 eV. The two overlaps come from different k-points, so a change in them needn't all be the coupling's."], "on_the_method": {"known_error": "On compounds with a large volume per atom in our tests, it missed measured formation enthalpies by 0.06 eV per atom and volumes by 1.7% on average. Its competing phases and elements may have used any of our builds. Put on one zero, their energies agreed within 0.13 meV per atom in nine of ten, but about one magnetic run in fifty ended in another state."}}, "run_times": {"relaxation_and_ground_state": ["The learned potential PET-MAD, first guess at the structure, which DFT may not use (8 atoms): 13 s on 4 vCPUs (AMD EPYC).", "Our DFT code, r²SCAN+rVV10 single point, 5 runs (8 atoms): from 13 s (120 k-points, light settings) to 31 s (336 k-points) on 4 vCPUs (AMD EPYC), summing to 1.7 min.", "Our DFT code, r²SCAN+rVV10 relaxation (8 atoms, 128 k-points, 4 steps): 8 s on 16 vCPUs (AMD EPYC).", "Our DFT code, r²SCAN+rVV10 single point with band energies, 2 runs (8 atoms, 180 k-points): 12 s (bands at 166 k-points) and 21 s (bands at 488 k-points) on 16 vCPUs (AMD EPYC).", "Our DFT code, r²SCAN+rVV10 single point with band energies (8 atoms, 180 k-points, bands at 16 k-points): 18 s on 4 vCPUs (AMD EPYC).", "Our DFT code, r²SCAN+rVV10 single point with density of states (8 atoms, 105 k-points, 840-point k-mesh for the density of states): 10 s on 16 vCPUs (AMD EPYC).", "Our DFT code, r²SCAN+rVV10+SOC single point with density of states (8 atoms, 105 k-points, 840-point k-mesh for the density of states): 36 s on 16 vCPUs (AMD EPYC).", "Our DFT code, r²SCAN+rVV10+SOC single point with band energies (8 atoms, 105 k-points, bands at 11 k-points): 14 s on 16 vCPUs (AMD EPYC).", "Together these used 36 vCPU-minutes."]}}